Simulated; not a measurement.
{"formula": "ZrNb4Mo", "space_group": "C2/m", "property": "Bader charges", "method": {"name": "r²SCAN, with Bader's analysis of the density", "program": "our DFT code", "known_error": "In our tests on over 100 crystals, our DFT code's and VASP's mean charges of an element differed by 0.01 e in the median, and by about 0.3 e at most, in perchlorates, where our DFT code's match a calculation with all the electrons."}, "notes": ["Sites are numbered by element in the order of the structure's list, and are given only where an element's atoms differ by 0.05 e or more.", "A Bader charge is not an oxidation state: in a salt it's usually smaller, and in an alloy it also counts how the atoms share the space.", "Our own script averages the atoms' charges, and gives any maximum of the density on a bond between two like atoms of a non-metal or metalloid to those atoms.", "Electrons between the atoms, as in an electride, count as an atom's unless the density has a maximum there."], "structure": {"cell": {"a": 9.946, "b": 4.727, "c": 5.601, "beta": 123.61}, "sites": [["Zr", "2a", 0, 0, 0], ["Nb", "4i", 0.3182, 0, 0.6554], ["Nb", "4i", 0.3455, 0, 0.183], ["Mo", "2c", 0, 0, 0.5]], "relaxed_in": "r²SCAN", "starting_structure": "a calculated one from the Alexandria database"}, "values": {"mean_charges_e": {"Zr": 0.99, "Nb": -0.02, "Mo": -0.93}, "charges_of_unlike_sites_e": {"Nb1": -0.08, "Nb2": 0.05}, "mean_basin_volumes_Å3": {"Zr": 15.2, "Nb": 18.4, "Mo": 20.7}}, "ground_state": {"method": "r²SCAN", "program": "our DFT code", "energy_above_hull_meV_per_atom": 58, "magnetic_order": "none"}, "run_times": {"this_property": ["Our DFT code, r²SCAN single point with Bader charges (6 atoms, 864 k-points): 37 s on 4 vCPUs (AMD EPYC)."]}}